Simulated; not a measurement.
{"formula": "Co3Ni7", "space_group": "Amm2", "property": "plasma frequency and Fermi velocity", "method": {"name": "r²SCAN", "program": "The DFT code and BoltzTraP2 26.3.1", "known_error": "In our tests on 28 metals, its plasma frequencies missed the measured ones by 13% in the median and were mostly too high, most of all in the magnets Fe and FeSn, at 1.7 and 2.6 times the measured."}, "notes": ["BoltzTraP2 interpolated the bands from 6048 irreducible k-points. The sums over the Fermi surface are at 300 K, without spin–orbit coupling. The plasma frequency is Drude's, unscreened. All electrons are taken to have one mean free path λ, which isn't calculated. Correlations that make electrons heavier are left out.", "These are the figures of the magnetic order that is given, and can change much with that order.", "The remaining notes are on the crystal's structure and ground state.", "r²SCAN puts the magnetic metals Cr, Fe and Co too low in energy beside many of their compounds, so one that has been made can seem unstable, most of all where that element is among its competing phases.", "r²SCAN can give a metal moments that are too large, or that the real one lacks, and can choose the wrong order."], "structure": {"cell": {"a": 3.519, "b": 3.522, "c": 17.101}, "sites": [["Co", "2a", 0, 0, 0], ["Co", "2a", 0, 0, 0.4012], ["Co", "2b", 0.5, 0, 0.0978], ["Ni", "2a", 0, 0, 0.1988], ["Ni", "2a", 0, 0, 0.5999], ["Ni", "2a", 0, 0, 0.7998], ["Ni", "2b", 0.5, 0, 0.3012], ["Ni", "2b", 0.5, 0, 0.4995], ["Ni", "2b", 0.5, 0, 0.6989], ["Ni", "2b", 0.5, 0, 0.8996]], "relaxed_in": "r²SCAN", "starting_structure": "a calculated one from the Alexandria database"}, "values": {"plasma_frequency_eV": 6.38, "rms_fermi_velocity_1e5_m_per_s": 4.44, "resistivity_times_mean_free_path_1e-16_ohm_m2": 7.69, "lowest_plasma_frequency_eV": 6.27, "highest_plasma_frequency_eV": 6.54, "resistivity_times_mean_free_path_along_best_axis_1e-16_ohm_m2": 6.72, "resistivity_times_mean_free_path_along_worst_axis_1e-16_ohm_m2": 8.72, "spin_polarisation_of_current_percent": 68}, "ground_state": {"method": "r²SCAN", "program": "dft", "energy_above_hull_meV_per_atom": 11, "magnetic_order": "ferromagnetic"}, "notes_on_the_results": {"notes": ["The plasma frequency is 6.54 eV along b, 6.34 along c and 6.27 along a, with a root mean square of 6.38.", "The resistivity times λ is 6.72 × 10⁻¹⁶ Ω m² along b, 7.92 along a and 8.72 along c, with a harmonic mean of 7.69.", "The mean plasma frequency is 5.85 eV for the majority spin and 2.56 eV for the minority spin, which add in squares. In these sums the two spins have 0.14 and 0.70 states per eV and atom, with root-mean-square velocities of 10.1 and 1.94 × 10⁵ m/s. With one relaxation time, the current's spin polarisation is 68%, in favour of the majority spin."]}, "run_times": {"this_property": ["r²SCAN single point with band energies, 33 runs (10 atoms, 800 k-points, spin-polarised): from 41 s (bands at 328 k-points) to 75 s (bands at 356 k-points) on 16 vCPUs, summing to 30 min.", "BoltzTraP2, band interpolation and Boltzmann transport, 4 runs (10 atoms): from 42 s (23 bands, 135 irreducible k-points) to 87 s (26 bands, 2,298 irreducible k-points) on 4 vCPUs (AMD EPYC), summing to 4.1 min.", "BoltzTraP2, band interpolation and Boltzmann transport (10 atoms, 26 bands, 6,048 irreducible k-points): 3.0 min on 32 vCPUs (Intel Xeon).", "Together these used 9.8 vCPU-hours."]}}